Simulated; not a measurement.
{"formula": "PtSeS", "space_group": "R-3m", "property": "relaxed structure and formation energy", "method": {"name": "r²SCAN+rVV10", "program": "dft", "known_error": "On layered crystals in our tests, it missed measured formation enthalpies by 0.08 eV per atom and volumes by 1.9% on average. Its competing phases and elements may have used any of our builds. Put on one zero, their energies agreed within 0.13 meV per atom in nine of ten, but about one magnetic run in fifty ended in another state."}, "notes": ["A learned potential took the relaxation's first steps, and DFT finished it. No distortion of lower symmetry was looked for, except any that an order of spins or orbitals brings, so the crystal may be unstable against one.", "The values with spin–orbit coupling rest on a further run, with no atom moved. All the others leave it out.", "The hull is built from a list of measured and predicted phases of these elements, in the same method. Most of those were relaxed by a learned potential and then loosely by DFT, which in a few left the potential's cell as it was.", "In our tests the cohesive energies of 22 transition metals missed by 0.4 eV per atom on average, and a compound carries its elements' errors in proportion.", "The formation energy is relative to fcc Pt, trigonal Se and orthorhombic S₈."], "caution": "Some of these results are doubtful; see the notes after them.", "values": {"formation_energy_eV_per_atom": -0.417, "energy_above_hull_meV_per_atom": 26, "cohesive_energy_eV_per_atom": 4.38, "band_gap_eV": 0.72, "gap_is_direct": false, "least_direct_gap_eV": 1.01, "density_g_per_cm3": 8.1, "volume_Å3_per_atom": 20.92, "magnetic_order": "none", "formation_energy_with_spin_orbit_eV_per_atom": -0.415, "band_gap_with_spin_orbit_eV": 0.75, "least_direct_gap_with_spin_orbit_eV": 1.01, "dimensions_of_bonding": 2, "is_polar": false, "nearest_neighbours_Å": {"Pt–S": 2.42, "Pt–Se": 2.48}, "neighbours": {"Pt": "3 S at 2.42 Å and 3 Se at 2.48 Å [PtS₃Se₃ octahedron, angles 85 to 97°]", "Se": "3 Pt at 2.48 Å", "S": "3 Pt at 2.42 Å"}, "shortest_distances_of_other_pairs_Å": {"Pt–Pt": 3.62}, "lowest_mixture_of_other_formulas": [{"formula": "PtS2", "space_group": "P-3m1", "share_of_atoms": 0.5, "formation_energy_eV_per_atom": -0.444, "structure_is_from": "the Materials Project"}, {"formula": "PtSe2", "space_group": "P-3m1", "share_of_atoms": 0.5, "formation_energy_eV_per_atom": -0.443, "structure_is_from": "the Materials Project"}], "energy_above_that_mixture_meV_per_atom": 26}, "structure": {"cell": {"a": 3.619, "c": 33.196}, "sites": [["Pt", "6c", 0, 0, 0.0851], ["Se", "6c", 0, 0, 0.3782], ["S", "6c", 0, 0, 0.2115]], "relaxed_in": "r²SCAN+rVV10", "before_relaxation": {"source": "a calculated one from the Open Quantum Materials Database", "space_group": "R-3m", "cell": {"a": 3.667, "c": 34.669}, "sites": [["Pt", "6c", 0, 0, 0.0843], ["Se", "6c", 0, 0, 0.3792], ["S", "6c", 0, 0, 0.2142]]}}, "notes_on_the_results": {"notes": ["Through its 3 Se and 3 S, Pt shares edges with 6 Pt.", "The strongest bonds, judged by their lengths, form layers, and the shortest contact between those is S–S at 3.63 Å.", "Another structure of this formula, one from the Materials Project in space group P3m1, lies 15 meV per atom below the crystal. That structure has a formation energy of −0.432 eV per atom and 19.8 Å³ per atom, and is listed with 3 atoms in its primitive cell. On its own mesh of k-points, that structure's gap is 0.3 eV in r²SCAN+rVV10 (a full calculation, which looks between those k-points, may find it up to 1 eV narrower, or closed).", "No moments survive from a start with parallel spins.", "The band gap is indirect, from a point near k = (0.12, 0, 0.5) to a point near k = (0, 0.27, 1.12). The least direct gap lies at a point near k = (0, 0.24, 1.29). Here k is in the reciprocal axes of the conventional cell.", "At its size, the gap in r²SCAN+rVV10 is typically 20 to 40% too narrow, by our tests, and can be under half the real one."]}, "run_times": {"relaxation_and_ground_state": ["The learned potential PET-MAD, first guess at the structure, which DFT may not use (6 atoms): 9 s on 4 vCPUs (AMD EPYC).", "r²SCAN+rVV10 single point, 3 runs (6 atoms): from 8 s (98 k-points) to 10 s (392 k-points) on 4 vCPUs, summing to 27 s.", "r²SCAN+rVV10 relaxation (6 atoms, 169 k-points, 7 steps): 31 s on 4 vCPUs (AMD EPYC).", "r²SCAN+rVV10 relaxation (6 atoms, 432 k-points, 3 steps): 7 s on 16 vCPUs (AMD EPYC).", "r²SCAN+rVV10 single point with band energies, 2 runs (6 atoms, 196 k-points): 8 s (bands at 31 k-points) and 18 s (bands at 113 k-points) on 4 vCPUs (AMD EPYC).", "r²SCAN+rVV10+SOC single point with band energies (6 atoms, 98 k-points, bands at 12 k-points): 16 s on 4 vCPUs (AMD EPYC).", "Together these used 9.1 vCPU-minutes."]}}